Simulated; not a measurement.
{"formula": "Sc12Fe6Sb", "space_group": "Im-3", "property": "Mössbauer parameters", "of": {"nucleus": "121Sb"}, "method": {"name": "r²SCAN", "program": "dft", "known_error": "In our tests its isomer shifts missed 16 measured ones by 0.5 mm/s on average, and its quadrupole couplings missed 83 measured ones of various elements, three of them Sb's, by 10% in the median."}, "notes": ["The parameters are for atoms at rest. Velocities are for the γ ray of 37.13 keV.", "The hyperfine field rests on the calculated magnetic order, leaves out its orbital and dipolar parts, and isn't given as a value. At Sb in Pd₂MnSb it was 15% too large (Phys. Rev. C 13, OSTI 7362589).", "The isomer shift is against InSb, from the density at the nucleus by a straight line that is fitted to the measured shifts of 16 sites. In our tests that line put InSb itself at +0.47 mm/s, and not at zero. How well it ranks similar crystals hasn't been tested.", "The values leave out spin–orbit coupling.", "The remaining notes are on the crystal's structure and ground state.", "r²SCAN puts the magnetic metals Cr, Fe and Co too low in energy beside many of their compounds, so one that has been made can seem unstable, most of all where that element is among its competing phases.", "r²SCAN can give a metal moments that are too large, or that the real one lacks, and can choose the wrong order."], "structure": {"cell": {"a": 9.097}, "sites": [["Sc", "24g", 0, 0.1973, 0.2943], ["Fe", "12e", 0.1168, 0, 0.5], ["Sb", "2a", 0, 0, 0]], "relaxed_in": "r²SCAN", "starting_structure": "a calculated one from the Alexandria database"}, "values": {"sites": {"Sb": {"isomer_shift_mm_per_s": 1.95, "quadrupole_coupling_mm_per_s": 0, "contact_hyperfine_field_T": null}}}, "ground_state": {"method": "r²SCAN", "program": "dft", "energy_above_hull_meV_per_atom": 106, "magnetic_order": "ferromagnetic"}, "notes_on_the_results": {"notes": ["At Sb the calculation gives a contact hyperfine field of +1.7 T, counted as positive along the crystal's net spin moment.", "By Löwdin's projections, Sb's valence shell holds 1.59 s and 4.16 p electrons. These counts move charge from anions to cations, so they compare only between sites with like neighbours, and to about 0.03 electron. In a few test crystals an s electron was worth about −19 mm/s of shift, and a p electron +1."]}, "run_times": {"this_property": ["r²SCAN single point with electric field gradients, 2 runs (19 atoms, spin-polarised): 52 s (256 k-points) and 82 s (8×8×8 k-mesh) on 16 vCPUs (Intel Xeon).", "r²SCAN single point (19 atoms, 256 k-points, spin-polarised): 76 s on 16 vCPUs (Intel Xeon).", "Together these used 56 vCPU-minutes."]}}